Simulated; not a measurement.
{"material": "I4/mmm HfH₂(101) on P6/mmm NdGa₂(10-11)", "family": "joints between two conductors", "design": {"substrate": "NdGa2", "film": "HfH2", "fit": 1}, "method": "One abrupt interface between two stoichiometric slabs in vacuum, at 0 K, with the film strained to the substrate. Indices are on the axes of each space group's standard setting. Each crystal was relaxed beforehand in r²SCAN+rVV10 in VASP. The learned potential PET-MAD ranked its faces and endings, and with D3 chose the arrangement, and but for magnetic metals and some other magnets set the film's thinning and inner displacements and each slab's far face, which DFT holds as they are. r²SCAN+rVV10 in our DFT code (PAW, 480 eV, dipole correction) relaxed up to 6 Å on each side of the interface, and the same atoms of each slab alone, for up to three pairs of endings. The values are those of the pair with the highest work of separation less the cost of its two cuts, which is the potential's less what the bare slabs gain in DFT.", "check_against_measurements": {"summary": "The works were compared with published values for 30 pairs. The 6 pairs of solid elements, whose values rest on estimated surface energies, were 0.27 J/m² off (root mean square), but the 24 of a metal on a carbide, nitride or boride, mostly measured as liquid drops and then raised by 28% (the median by which the solid metals' calculated surface energies exceed their liquids' measured surface tensions), were 1.3 J/m² too high on average, and their differences hardly beat predicting none (1.15 against 1.26 J/m²). The work functions of 41 faces, nearly all of elements, were 0.31 eV off, and 0.11 eV too low on average. Works between other compounds, and the distance, are unchecked. About a fifth of the library was added after this comparison: most of its magnets, ordered alloys and semimetals, every crystal of over 24 atoms, and those with Pr, Nd or a noble gas.", "properties": {"work of separation": {"bar": "missed, with an error in a change of 1.18 J/m², against a bar of 0.45 and 1.44 for predicting no change", "least_change_taken_as_resolved": "1.45 J/m²"}, "contact potential": {"bar": "missed, with an error in a change of 0.41 eV, against a bar of 0.30 and 0.82 for predicting no change", "least_change_taken_as_resolved": "0.45 eV"}}}, "warnings": ["The 4f electrons of Nd are held in the core, as for a trivalent atom, by pslibrary's PAW files with an added f projector that was set by agreement with VASP.", "Nothing tests how far the two crystals would react in time, or whether this interface could be grown. Other faces, endings or oxygen contents can give very different values."], "substrate": {"formula": "NdGa2", "space_group": "P6/mmm", "lattice_lengths_A": [4.232, 4.232, 4.293], "face": "(10-11)", "cells_in_the_ending": 1, "outer_planes_before_relaxing": "Ga, Nd at 0.5 Å, Ga at 0.9 Å, Ga at 2.8 Å", "on_the_relaxed_bare_face": "each element's outermost atom lies at a depth of 0.0 Å for Ga and 0.3 Å for Nd", "bare_work_function_eV": 3.94}, "film": {"formula": "HfH2", "space_group": "I4/mmm", "lattice_lengths_A": [3.45, 3.45, 4.309], "face": "(101)", "cells_in_the_ending": 1, "outer_planes_before_relaxing": "H, Hf at 0.7 Å, H at 1.3 Å, H at 2.7 Å", "on_the_relaxed_bare_face": "each element's outermost atom lies at a depth of 0.0 Å for H and 0.9 Å for Hf", "note": "The lattice lengths are the unstrained crystal's, and the bare levels the strained film's.", "bare_work_function_eV": 3.72}, "fit": "5 cells of HfH₂(101) on 2 of NdGa₂(10-11), with [1-3-1] along [2-1-1-3], in 47.8 Å² and 90 atoms; the film is strained by +4.4% and −3.9% in the plane and −0.2% along its normal", "values": {"work_of_separation_J_per_m2": 1.99, "shortest_distance_across_A": 2.34, "contact_potential_eV": -0.22}, "standard_errors": {}, "definitions": {"work_of_separation_J_per_m2": "The energy to part the interface into two relaxed slabs, with the film still strained.", "shortest_distance_across_A": "The shortest distance between an atom of the substrate and one of the film.", "contact_potential_eV": "The film's work function less the substrate's, on the bare faces that join."}, "search": ["the learned potential PET-MAD, with D3's dispersion, relaxed 32 placings, and has a work of separation of 1.97 J/m² for this one", "NdGa₂ ends, before relaxing and in one cell of its face, in Ga, Nd at 0.5 Å, Ga at 0.9 Å, Ga at 2.8 Å", "HfH₂ ends, before relaxing and in one cell of its face, in H, Hf at 0.7 Å, H at 1.3 Å, H at 2.7 Å", "the potential has no spin, and was given La in place of Nd"], "other_endings": [], "bonding": "shortest distance across 2.34 Å (H–Ga, the film's atom first); contacts within 1.17 times their covalent radii and 0.7 Å of both atoms' shortest: H–Nd 4.2 per nm² at 2.49–2.56 Å, Hf–Ga 14.7 per nm² at 2.83–3.33 Å", "structure": {"cell_A": [[2.116, 5.644, 0.0], [-8.464, 0.0, 0.0], [0.0, 0.0, 38.4]], "symbols": "Ga Nd Ga Ga Nd Ga Ga Nd Ga Ga Nd Ga Ga Nd Ga Ga Nd Ga Ga Nd Ga Ga Nd Ga Ga Nd Ga Ga Nd Ga H Hf H H Hf H H Hf H H Hf H H Hf H H Hf H H Hf H H Hf H H Hf H H Hf H H Hf H H Hf H H Hf H H Hf H H Hf H H Hf H H Hf H H Hf H H Hf H H Hf H", "substrate_atoms": 30, "positions_from_the_learned_potential_A": [[-2.12, 3.84, 7.46], [-4.24, 1.67, 7.69], [-4.24, 4.88, 8.19], [-2.12, 1.02, 9.98], [-2.11, 4.21, 10.67], [-4.24, 1.76, 11.02], [-4.23, 3.31, 12.97], [-2.12, 0.88, 13.43], [-2.12, 4.1, 13.9], [-2.09, 5.58, 15.88], [-4.21, 3.19, 16.3], [-2.11, 0.85, 16.87], [-2.08, 2.04, 19.32], [-2.2, 5.5, 19.03], [-4.32, 3.13, 19.66], [-6.35, 3.84, 7.46], [-0.0, 1.67, 7.69], [-0.01, 4.88, 8.19], [-6.35, 1.02, 9.98], [-6.34, 4.21, 10.67], [-0.01, 1.76, 11.02], [-0.0, 3.31, 12.97], [-6.35, 0.88, 13.43], [-6.35, 4.1, 13.9], [2.08, 5.59, 15.84], [-0.01, 3.19, 16.25], [-6.35, 0.88, 16.6], [-6.4, 2.29, 18.64], [-6.18, 5.48, 18.95], [0.06, 3.45, 19.41], [-3.85, 0.12, 30.94], [-3.58, 5.35, 30.14], [-2.07, 0.38, 29.46], [-3.76, 5.18, 28.12], [-2.26, 0.22, 27.39], [-2.02, 5.42, 26.72], [-2.4, 0.07, 25.38], [-2.16, 5.28, 24.71], [-4.03, 4.85, 24.02], [-2.27, 5.17, 22.7], [-3.7, 1.4, 21.98], [-0.59, 5.45, 21.37], [1.23, 4.63, 30.94], [-0.62, 4.23, 30.14], [-5.46, 4.9, 29.46], [-0.8, 4.05, 28.12], [-5.64, 4.73, 27.39], [0.94, 4.3, 26.72], [-5.79, 4.61, 25.37], [0.81, 4.13, 24.68], [-1.07, 3.71, 24.02], [0.75, 3.98, 22.63], [-0.84, 0.25, 22.01], [-6.03, 4.46, 21.24], [-1.31, 2.38, 30.94], [-3.16, 1.97, 30.14], [0.47, 2.64, 29.46], [-3.34, 1.79, 28.12], [0.28, 2.47, 27.39], [-1.6, 2.04, 26.72], [0.13, 2.34, 25.37], [-1.75, 1.9, 24.73], [-3.62, 1.46, 24.02], [-1.86, 1.82, 22.73], [-1.14, 3.6, 21.97], [-0.07, 1.99, 21.41], [-4.27, 3.51, 30.94], [-6.12, 3.1, 30.14], [-2.5, 3.77, 29.46], [-6.3, 2.92, 28.12], [-2.68, 3.6, 27.39], [-4.56, 3.17, 26.72], [-2.84, 3.47, 25.37], [-4.74, 3.03, 24.69], [-6.58, 2.58, 23.91], [-4.87, 2.94, 22.66], [-4.17, 4.77, 21.98], [-3.01, 3.23, 21.61], [-6.81, 1.25, 30.94], [-0.2, 0.84, 30.14], [-5.04, 1.51, 29.46], [-0.37, 0.67, 28.12], [-5.22, 1.35, 27.39], [-7.1, 0.91, 26.72], [-5.37, 1.21, 25.37], [-7.23, 0.79, 24.68], [-0.64, 0.34, 24.02], [-7.35, 0.72, 22.63], [-6.61, 2.45, 21.62], [-5.48, 0.81, 21.2]], "relaxed_positions_A": [[-2.12, 3.84, 7.46], [-4.24, 1.67, 7.69], [-4.24, 4.88, 8.19], [-2.12, 1.02, 9.98], [-2.11, 4.21, 10.67], [-4.24, 1.76, 11.02], [-4.23, 3.31, 12.97], [-2.12, 0.88, 13.43], [-2.12, 4.1, 13.9], [-2.09, 5.65, 15.78], [-4.22, 3.21, 16.26], [-2.11, 0.84, 16.81], [-2.08, 2.12, 19.1], [-2.21, 5.58, 18.96], [-4.3, 3.21, 19.53], [-6.35, 3.84, 7.46], [-0.0, 1.67, 7.69], [-0.01, 4.88, 8.19], [-6.35, 1.02, 9.98], [-6.34, 4.21, 10.67], [-0.01, 1.76, 11.02], [0.0, 3.31, 12.97], [-6.35, 0.88, 13.43], [-6.35, 4.1, 13.9], [2.09, 5.68, 15.74], [0.0, 3.23, 16.21], [-6.34, 0.83, 16.62], [-6.4, 2.4, 18.5], [-6.16, 5.54, 18.86], [0.04, 3.51, 19.31], [-3.81, 0.23, 30.85], [-3.55, 5.47, 30.06], [-2.04, 0.5, 29.38], [-3.72, 5.29, 28.04], [-2.22, 0.33, 27.3], [-1.99, 5.54, 26.64], [-2.39, 0.14, 25.29], [-2.17, 5.34, 24.62], [-4.04, 4.91, 23.92], [-2.29, 5.24, 22.6], [-3.73, 1.45, 21.91], [-0.61, 5.51, 21.25], [1.27, 4.75, 30.85], [-0.58, 4.34, 30.06], [-5.42, 5.01, 29.38], [-0.76, 4.17, 28.04], [-5.61, 4.85, 27.3], [0.98, 4.41, 26.64], [-5.78, 4.69, 25.28], [0.8, 4.2, 24.59], [-1.07, 3.76, 23.92], [0.72, 4.03, 22.53], [-0.86, 0.29, 21.96], [-6.05, 4.52, 21.13], [-1.27, 2.49, 30.85], [-3.12, 2.08, 30.06], [0.5, 2.75, 29.38], [-3.3, 1.91, 28.04], [0.32, 2.59, 27.3], [-1.56, 2.15, 26.64], [0.13, 2.41, 25.26], [-1.76, 1.96, 24.64], [-3.64, 1.53, 23.93], [-1.88, 1.87, 22.62], [-1.2, 3.65, 21.87], [-0.11, 2.04, 21.33], [-4.23, 3.62, 30.85], [-6.08, 3.21, 30.06], [-2.46, 3.88, 29.38], [-6.26, 3.04, 28.04], [-2.64, 3.72, 27.3], [-4.53, 3.28, 26.64], [-2.85, 3.54, 25.28], [-4.75, 3.09, 24.6], [-6.59, 2.64, 23.83], [-4.9, 3.01, 22.55], [-4.19, 4.83, 21.86], [-3.04, 3.27, 21.5], [-6.77, 1.36, 30.85], [-0.16, 0.95, 30.06], [-5.0, 1.62, 29.38], [-0.34, 0.78, 28.04], [-5.18, 1.46, 27.3], [-7.06, 1.02, 26.64], [-5.37, 1.29, 25.27], [-7.23, 0.85, 24.57], [-0.65, 0.41, 23.94], [-7.36, 0.78, 22.54], [-6.65, 2.49, 21.52], [-5.49, 0.86, 21.05]], "largest_force_eV_per_A": 0.035}, "run_times": ["structure search with the learned potential PET-MAD and D3 (90 atoms): 136 s on 16 vCPUs (Intel Xeon).", "r²SCAN+rVV10 relaxation of a slab in our DFT code, 3 runs (30 to 90 atoms): 79 to 340 s each on 16 vCPUs (AMD EPYC, Intel Xeon).", "r²SCAN+rVV10 single point of a slab in our DFT code, 3 runs (30 to 90 atoms): 36 to 130 s each on 16 vCPUs (AMD EPYC, Intel Xeon)."]}